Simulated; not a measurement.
{"formula": "LiCdAs", "space_group": "F-43m", "property": "band gap under pressure", "method": {"name": "r²SCAN, from cells of slightly less and more volume with the shape and atoms relaxed, at 0 K", "program": "dft", "known_error": "In our tests of r²SCAN on nine mostly stiff crystals without moments, the gap's dE/d ln V was on average 1.0 eV from the measured one and its dE/dP 7 meV per GPa, though a soft crystal's error per GPa can be many times that."}, "caution": "The crystal's structure or ground state is in some doubt; see the notes after the results.", "values": {"gap_slope_with_pressure_meV_per_GPa": 66.7, "gap_slope_with_log_volume_eV": -3.5, "least_direct_gap_slope_with_log_volume_eV": -3.5, "hydrostatic_bulk_modulus_GPa": 52.5}, "structure": {"cell": {"a": 6.278}, "sites": [["Li", "4a", 0, 0, 0], ["Cd", "4b", 0.5, 0.5, 0.5], ["As", "4c", 0.25, 0.25, 0.25]], "relaxed_in": "r²SCAN", "starting_structure": "a calculated one from the Materials Project"}, "ground_state": {"method": "r²SCAN", "program": "dft", "energy_above_hull_meV_per_atom": 0, "band_gap_eV": 0.44, "magnetic_order": "none"}, "notes_on_the_results": {"notes": ["With 2% less and more volume (steps of 0.02 in ln V), and the shape and atoms relaxed, the pressure changes by +1.10 and −1.00 GPa, which is a bulk modulus of 52.5 GPa.", "The r²SCAN gap changes by +70 meV when squeezed and by −70 meV when stretched, so dE/d ln V is −3.50 eV and dE/dP is 66.7 meV per GPa.", "The gap stays direct, so the least direct gap has nearly the same slope.", "The remaining notes are on the crystal's structure and ground state.", "Learned potentials relaxed some other structures of this formula and put them higher, and DFT didn't calculate them, so one may still be lower.", "In r²SCAN, a gap as narrow as this crystal's is often half the real one, or less."]}, "run_times": {"this_property": ["r²SCAN relaxation in a fixed cell, 3 runs (3 atoms, 9×9×9 k-mesh, 1 step): 7 to 8 s each on 4 vCPUs (AMD EPYC), summing to 22 s.", "r²SCAN single point with band energies, 3 runs (3 atoms, 7×7×7 k-mesh, bands at 32 k-points): 6 to 7 s each on 4 vCPUs (AMD EPYC), summing to 19 s.", "Together these used 2.7 vCPU-minutes."]}}